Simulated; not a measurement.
{"formula": "AuHg3Br", "space_group": "R-3m", "property": "Mössbauer parameters", "of": {"nucleus": "197Au"}, "method": {"name": "r²SCAN+rVV10", "program": "dft", "known_error": "Those of linear gold(I) were 11 to 38% too small, and those of square-planar gold(III) up to 1.9 mm/s off, most of all where the measured one is near zero."}, "notes": ["Spin–orbit coupling is left out, which can move the gradients at and beside Au and Hg. In our tests it moved some heavy elements' by next to nothing, and Bi's in Bi₂Se₃ by over half."], "caution": "The crystal's structure or ground state is in some doubt; see the notes after the results.", "values": {"sites": {"Au": {"isomer_shift_mm_per_s": null, "quadrupole_splitting_mm_per_s": 2.4, "Vzz_1e21_V_per_m2": 22.7, "asymmetry": 0, "Vzz_axis": "along c"}}}, "structure": {"cell": {"a": 8.364, "c": 6.871}, "sites": [["Au", "3a", 0, 0, 0], ["Hg", "9d", 0.5, 0, 0.5], ["Br", "3b", 0, 0, 0.5]], "relaxed_in": "r²SCAN+rVV10", "starting_structure": "a calculated one from the Alexandria database"}, "ground_state": {"method": "r²SCAN+rVV10", "program": "dft", "energy_above_hull_meV_per_atom": 75, "magnetic_order": "none"}, "notes_on_the_results": {"notes": ["The parameters are for atoms at rest. Velocities are for the γ ray of 77.3 keV. The splitting has the sign of eQVzz, for the ground level's tabulated quadrupole moment Q of +547 mb (Stone, IAEA, INDC(NDS)-0833, 2021).", "At Au the isomer shift comes out as +2.22 mm/s.", "By Löwdin's projections in the DFT code, Au's d orbitals hold 9.76 electrons, and dxy + dx²−y² − (dxz + dyz)/2 − dz² is −0.07, with z along the axis of Vzz. These counts move charge from anions to cations, so they compare only between sites with like neighbours, and to about 0.03 electron. A positive imbalance makes Vzz more positive, but uneven p orbitals, which aren't counted, often outweigh it.", "The isomer shift is against a source in Pt, from the density at the nucleus by a straight line that is fitted to the measured shifts of 12 sites. It misses those by nearly a fifth of their range, so the shift isn't given as a value.", "The remaining notes are on the crystal's structure and ground state.", "The crystal's relaxation began in space group C2/m with 10 atoms in the primitive cell, and ended within 0.03 Å of the higher symmetry of space group R-3m.", "Started from a learned potential's guess instead, DFT relaxes the crystal into another form, with space group Imma and 26.93 Å³ per atom, which is 19 meV per atom lower, and which the energy above the hull doesn't count."]}, "run_times": {"this_property": ["r²SCAN+rVV10 single point with electric field gradients (5 atoms, 15×15×15 k-mesh): 85 s on 4 vCPUs (Intel Xeon).", "r²SCAN+rVV10 single point with electric field gradients on a coarser k-mesh as a check (5 atoms, 1,408 k-points): 33 s on 4 vCPUs (Intel Xeon).", "r²SCAN+rVV10 single point (5 atoms, 9×9×9 k-mesh): 17 s on 4 vCPUs (Intel Xeon).", "Together these used 9.0 vCPU-minutes."]}}